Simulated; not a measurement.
{"formula": "Te", "space_group": "P3_121", "property": "shifts of the vibrations at Γ with pressure", "method": {"name": "harmonic modes at Γ, from force constants by displacements in r²SCAN+rVV10, in cells with 1% less and more volume, with the shape and atoms relaxed", "program": "The DFT code, with our own scripts for the modes and their slopes", "known_error": "In our tests on 14 insulators without moments, half of 62 measured slopes, all under 10 cm⁻¹ per GPa, were met within 0.4, and nine in ten within 1.1."}, "notes": ["A Grüneisen parameter is −d ln ν/d ln V, and a slope is that times the frequency over the bulk modulus, both at zero pressure and 0 K.", "In our tests, two codes' Grüneisen parameters differed by up to 0.15 for lines above 170 cm⁻¹, and mostly by up to 0.4 for those from 90 to 150, and none under 90 was compared. For a line near 90 cm⁻¹ that pressure softens fast, they were −5.9 and −4.4.", "Polar modes are taken at their transverse frequencies.", "The values leave out spin–orbit coupling.", "The remaining notes are on the crystal's structure and ground state.", "The ground state's two gaps alone don't show whether spin–orbit coupling has inverted the bands.", "With spin–orbit coupling a gap in r²SCAN+rVV10 is usually too narrow, unless the bands are inverted, so it needn't be nearer the real one than the gap without."], "caution": "The crystal's structure or ground state is in some doubt; see the notes after the results.", "values": {"highest_mode_slope_cm-1_per_GPa": -2.9, "highest_mode_gruneisen_parameter": -0.4, "least_gruneisen_parameter_of_modes_from_50_cm-1": -1.3, "modes": [{"frequency_cm-1": 89, "symmetry": "E", "allowed_in": "Raman and infrared", "gruneisen_parameter": 0.1, "slope_cm-1_per_GPa": 0.3}, {"frequency_cm-1": 89, "symmetry": "A2", "allowed_in": "infrared", "gruneisen_parameter": 1.1, "slope_cm-1_per_GPa": 5.0}, {"frequency_cm-1": 117, "symmetry": "A1", "allowed_in": "Raman", "gruneisen_parameter": -1.3, "slope_cm-1_per_GPa": -7.7, "kinetic_energy_and_motion": "stretches Te–Te"}, {"frequency_cm-1": 137, "symmetry": "E", "allowed_in": "Raman and infrared", "gruneisen_parameter": -0.4, "slope_cm-1_per_GPa": -2.9, "kinetic_energy_and_motion": "stretches Te–Te"}], "bulk_modulus_GPa": 20, "percent_change_of_axes_for_1_percent_of_volume": {"a": 0.53, "c": -0.06}}, "measured": ["The measured highest Raman-active phonon that isn't an LO mode is 141 cm⁻¹, at room temperature, by Raman scattering (quoted by Churchill et al., Nanoscale Research Letters, 2017).", "A measured frequency includes anharmonicity, which a harmonic one leaves out, and a mode that the measurement doesn't see can lie higher.", "Measured: bulk modulus 23 GPa (measurement temperature between 1 and 300 K).", "Measured: bulk modulus 23 GPa (298 K)."], "structure": {"cell": {"a": 4.466, "c": 5.949}, "sites": [["Te", "3a", 0.2649, 0, "1/3"]], "relaxed_in": "r²SCAN+rVV10", "starting_structure": "a measured one from the Crystallography Open Database"}, "ground_state": {"method": "r²SCAN+rVV10", "program": "dft", "energy_above_hull_meV_per_atom": 0, "magnetic_order": "none"}, "notes_on_the_results": {"notes": ["A separate calculation of its harmonic spectrum, by frozen waves, found no imaginary mode at its own wavevectors.", "The remaining notes are on the crystal's structure and ground state.", "Learned potentials relaxed some other structures of this formula and put them higher, and DFT didn't calculate them, so one may still be lower.", "In r²SCAN+rVV10, a gap as narrow as this crystal's is often half the real one, or less."]}, "run_times": {"this_property": ["r²SCAN+rVV10 relaxation in a fixed cell, 5 runs (3 atoms, 525 k-points): from 15 s (1 step) to 47 s (3 steps) on 4 vCPUs (AMD EPYC), summing to 2.5 min.", "r²SCAN+rVV10 finite-difference Γ-point phonons with their ground state, 3 runs (3 atoms, 525 k-points): 74 to 78 s each on 16 vCPUs (AMD EPYC), summing to 3.8 min.", "Together these used 71 vCPU-minutes."]}}